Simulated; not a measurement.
{"series": "On SrF₂(111), one Sr atom takes one NMe₂ after another", "what_changes": "their number", "about": "These values are gathered from the members' own records, and the series may have further members that aren't given here. A pair of members is compared in the methods that have both. The methods disagree on it if two put it in opposite orders, each by more than any stated margin, and it's otherwise too close to tell if one is within that margin. Signs are counted likewise. A percentage is null where the mean size is within the margin. Agreement between methods doesn't show that they're right.", "quantities": [{"quantity": "the energy to take up the last ligand from its acid, in eV", "methods_and_checks": ["A model of a step in thermal atomic layer etching. Materials and reagents are varied systematically, so this pair needn't be a known or workable etch. Each value is the energy of its equation's right side less the left, so a large positive one is a very unfavourable step. What isn't in square brackets is a gas. Each gas is the one written molecule, though some would condense or form dimers, as those of Al and Ga do strongly. Plane-wave PAW DFT, with no zero-point terms. Learned potentials proposed the structures, r²SCAN+rVV10 converged them, and any other method is a single point on those. RPBE has no dispersion term, so can put a state that dispersion binds, as it does a large adsorbed molecule, far too high. This sort missed our check against the temperatures at which chlorosilanes and TiCl₄ begin to etch fluoride powders, which tests only an order. Over 17 cases, the energy of an atom's whole removal from one flat face in r²SCAN+rVV10 put 28 of 38 like pairs (74%) in the measured order, where the mark was 75% and chance gives 50%. Those cases rest on seven slabs, and no other ligand or sort of surface was tested. With two or more ligands on the atom, one search alone can miss a far lower form. "], "members": [{"member": "1", "note": "[surface] + HNMe₂ → [Sr with 1 NMe₂] + HF. NMe₂ is dimethylamide.", "r²SCAN+rVV10": 2.22, "HSE06-D3(BJ)": 2.09, "rev-vdW-DF2": 2.21, "RPBE": 2.64, "ωB97M-V": 2.22}, {"member": "2", "note": "[Sr with 1 NMe₂] + HNMe₂ → [Sr with 2 NMe₂] + HF. NMe₂ is dimethylamide.", "r²SCAN+rVV10": 2.19, "HSE06-D3(BJ)": 2.08, "rev-vdW-DF2": 2.18, "RPBE": 2.71, "ωB97M-V": 2.18}], "agreement": {"margin": 0.03, "all methods but RPBE": {"on_each_member's_sign": {"agree": 2, "disagree": 0}, "on_each_pair's_order": {"agree": 0, "disagree": 0, "too_close_to_tell": 1}}, "all methods": {"on_each_member's_sign": {"agree": 2, "disagree": 0}, "on_each_pair's_order": {"agree": 0, "disagree": 1}}, "HSE06-D3(BJ) against r²SCAN+rVV10": {"on_each_member's_sign": {"agree": 2, "disagree": 0}, "on_each_pair's_order": {"agree": 0, "disagree": 0, "too_close_to_tell": 1}, "mean_difference": -0.12, "mean_absolute_difference_as_percent_of_the_mean_size": 5.4, "mean_absolute_difference_in_changes_between_members_as_percent_of_their_mean_size": 66.7}, "rev-vdW-DF2 against r²SCAN+rVV10": {"on_each_member's_sign": {"agree": 2, "disagree": 0}, "on_each_pair's_order": {"agree": 0, "disagree": 0, "too_close_to_tell": 1}, "mean_difference": -0.01, "mean_absolute_difference_as_percent_of_the_mean_size": 0.5, "mean_absolute_difference_in_changes_between_members_as_percent_of_their_mean_size": 0.0}, "ωB97M-V against r²SCAN+rVV10": {"on_each_member's_sign": {"agree": 2, "disagree": 0}, "on_each_pair's_order": {"agree": 0, "disagree": 0, "too_close_to_tell": 1}, "mean_difference": -0.005, "mean_absolute_difference_as_percent_of_the_mean_size": 0.2, "mean_absolute_difference_in_changes_between_members_as_percent_of_their_mean_size": 33.3}, "RPBE against r²SCAN+rVV10": {"on_each_member's_sign": {"agree": 2, "disagree": 0}, "on_each_pair's_order": {"agree": 0, "disagree": 0, "too_close_to_tell": 1}, "mean_difference": 0.47, "mean_absolute_difference_as_percent_of_the_mean_size": 21.3, "mean_absolute_difference_in_changes_between_members_as_percent_of_their_mean_size": 333.3}}}, {"quantity": "the energy for the atom to leave with its ligands, in eV", "methods_and_checks": ["A model of a step in thermal atomic layer etching. Materials and reagents are varied systematically, so this pair needn't be a known or workable etch. Each value is the energy of its equation's right side less the left, so a large positive one is a very unfavourable step. What isn't in square brackets is a gas. Each gas is the one written molecule, though some would condense or form dimers, as those of Al and Ga do strongly. Plane-wave PAW DFT, with no zero-point terms. Learned potentials proposed the structures, r²SCAN+rVV10 converged them, and any other method is a single point on those. RPBE has no dispersion term, so can put a state that dispersion binds, as it does a large adsorbed molecule, far too high. This sort missed our check against the temperatures at which chlorosilanes and TiCl₄ begin to etch fluoride powders, which tests only an order. Over 17 cases, the energy of an atom's whole removal from one flat face in r²SCAN+rVV10 put 28 of 38 like pairs (74%) in the measured order, where the mark was 75% and chance gives 50%. Those cases rest on seven slabs, and no other ligand or sort of surface was tested. With two or more ligands on the atom, one search alone can miss a far lower form. "], "members": [{"member": "1", "note": "[Sr with 1 NMe₂] → [vacancy] + SrF(NMe₂).", "r²SCAN+rVV10": 6.26, "HSE06-D3(BJ)": 6.19, "rev-vdW-DF2": 5.65, "RPBE": 4.1, "ωB97M-V": 6.36}, {"member": "2", "note": "[Sr with 2 NMe₂] → [vacancy] + Sr(NMe₂)₂.", "r²SCAN+rVV10": 5.77, "HSE06-D3(BJ)": 5.76, "rev-vdW-DF2": 5.13, "RPBE": 3.1, "ωB97M-V": 5.91}], "agreement": {"margin": 0.03, "all methods but RPBE": {"on_each_member's_sign": {"agree": 2, "disagree": 0}, "on_each_pair's_order": {"agree": 1, "disagree": 0}}, "all methods": {"on_each_member's_sign": {"agree": 2, "disagree": 0}, "on_each_pair's_order": {"agree": 1, "disagree": 0}}, "HSE06-D3(BJ) against r²SCAN+rVV10": {"on_each_member's_sign": {"agree": 2, "disagree": 0}, "on_each_pair's_order": {"agree": 1, "disagree": 0}, "mean_difference": -0.04, "mean_absolute_difference_as_percent_of_the_mean_size": 0.7, "mean_absolute_difference_in_changes_between_members_as_percent_of_their_mean_size": 12.2}, "rev-vdW-DF2 against r²SCAN+rVV10": {"on_each_member's_sign": {"agree": 2, "disagree": 0}, "on_each_pair's_order": {"agree": 1, "disagree": 0}, "mean_difference": -0.625, "mean_absolute_difference_as_percent_of_the_mean_size": 10.4, "mean_absolute_difference_in_changes_between_members_as_percent_of_their_mean_size": 6.1}, "ωB97M-V against r²SCAN+rVV10": {"on_each_member's_sign": {"agree": 2, "disagree": 0}, "on_each_pair's_order": {"agree": 1, "disagree": 0}, "mean_difference": 0.12, "mean_absolute_difference_as_percent_of_the_mean_size": 2.0, "mean_absolute_difference_in_changes_between_members_as_percent_of_their_mean_size": 8.2}, "RPBE against r²SCAN+rVV10": {"on_each_member's_sign": {"agree": 2, "disagree": 0}, "on_each_pair's_order": {"agree": 1, "disagree": 0}, "mean_difference": -2.42, "mean_absolute_difference_as_percent_of_the_mean_size": 40.1, "mean_absolute_difference_in_changes_between_members_as_percent_of_their_mean_size": 104.1}}}, {"quantity": "the energy of the whole removal from this site, in eV", "methods_and_checks": ["A model of a step in thermal atomic layer etching. Materials and reagents are varied systematically, so this pair needn't be a known or workable etch. Each value is the energy of its equation's right side less the left, so a large positive one is a very unfavourable step. What isn't in square brackets is a gas. Each gas is the one written molecule, though some would condense or form dimers, as those of Al and Ga do strongly. Plane-wave PAW DFT, with no zero-point terms. Learned potentials proposed the structures, r²SCAN+rVV10 converged them, and any other method is a single point on those. RPBE has no dispersion term, so can put a state that dispersion binds, as it does a large adsorbed molecule, far too high. This sort missed our check against the temperatures at which chlorosilanes and TiCl₄ begin to etch fluoride powders, which tests only an order. Over 17 cases, the energy of an atom's whole removal from one flat face in r²SCAN+rVV10 put 28 of 38 like pairs (74%) in the measured order, where the mark was 75% and chance gives 50%. Those cases rest on seven slabs, and no other ligand or sort of surface was tested. With two or more ligands on the atom, one search alone can miss a far lower form. "], "members": [{"member": "1", "note": "[surface] + HNMe₂ → [vacancy] + SrF(NMe₂) + HF.", "r²SCAN+rVV10": 8.48, "HSE06-D3(BJ)": 8.28, "rev-vdW-DF2": 7.86, "RPBE": 6.74, "ωB97M-V": 8.58}, {"member": "2", "note": "[surface] + 2 HNMe₂ → [vacancy] + Sr(NMe₂)₂ + 2 HF.", "r²SCAN+rVV10": 10.18, "HSE06-D3(BJ)": 9.92, "rev-vdW-DF2": 9.52, "RPBE": 8.46, "ωB97M-V": 10.31}], "agreement": {"margin": 0.03, "all methods but RPBE": {"on_each_member's_sign": {"agree": 2, "disagree": 0}, "on_each_pair's_order": {"agree": 1, "disagree": 0}}, "all methods": {"on_each_member's_sign": {"agree": 2, "disagree": 0}, "on_each_pair's_order": {"agree": 1, "disagree": 0}}, "HSE06-D3(BJ) against r²SCAN+rVV10": {"on_each_member's_sign": {"agree": 2, "disagree": 0}, "on_each_pair's_order": {"agree": 1, "disagree": 0}, "mean_difference": -0.23, "mean_absolute_difference_as_percent_of_the_mean_size": 2.5, "mean_absolute_difference_in_changes_between_members_as_percent_of_their_mean_size": 3.5}, "rev-vdW-DF2 against r²SCAN+rVV10": {"on_each_member's_sign": {"agree": 2, "disagree": 0}, "on_each_pair's_order": {"agree": 1, "disagree": 0}, "mean_difference": -0.64, "mean_absolute_difference_as_percent_of_the_mean_size": 6.9, "mean_absolute_difference_in_changes_between_members_as_percent_of_their_mean_size": 2.4}, "ωB97M-V against r²SCAN+rVV10": {"on_each_member's_sign": {"agree": 2, "disagree": 0}, "on_each_pair's_order": {"agree": 1, "disagree": 0}, "mean_difference": 0.115, "mean_absolute_difference_as_percent_of_the_mean_size": 1.2, "mean_absolute_difference_in_changes_between_members_as_percent_of_their_mean_size": 1.8}, "RPBE against r²SCAN+rVV10": {"on_each_member's_sign": {"agree": 2, "disagree": 0}, "on_each_pair's_order": {"agree": 1, "disagree": 0}, "mean_difference": -1.73, "mean_absolute_difference_as_percent_of_the_mean_size": 18.5, "mean_absolute_difference_in_changes_between_members_as_percent_of_their_mean_size": 1.2}}}, {"quantity": "the energy of the whole removal from the bulk crystal, in eV", "methods_and_checks": ["A model of a step in thermal atomic layer etching. Materials and reagents are varied systematically, so this pair needn't be a known or workable etch. Each value is the energy of its equation's right side less the left, so a large positive one is a very unfavourable step. What isn't in square brackets is a gas. Each gas is the one written molecule, though some would condense or form dimers, as those of Al and Ga do strongly. Plane-wave PAW DFT, with no zero-point terms. Learned potentials proposed the structures, r²SCAN+rVV10 converged them, and any other method is a single point on those. RPBE has no dispersion term, so can put a state that dispersion binds, as it does a large adsorbed molecule, far too high. This sort missed our check against the temperatures at which chlorosilanes and TiCl₄ begin to etch fluoride powders, which tests only an order. Over 17 cases, the energy of an atom's whole removal from one flat face in r²SCAN+rVV10 put 28 of 38 like pairs (74%) in the measured order, where the mark was 75% and chance gives 50%. Those cases rest on seven slabs, and no other ligand or sort of surface was tested. With two or more ligands on the atom, one search alone can miss a far lower form. "], "members": [{"member": "1", "note": "[Sr's share of the crystal] + HNMe₂ → SrF(NMe₂) + HF.", "r²SCAN+rVV10": 6.32, "HSE06-D3(BJ)": 6.21, "rev-vdW-DF2": 5.84, "RPBE": 4.98, "ωB97M-V": 6.34}, {"member": "2", "note": "[Sr's share of the crystal] + 2 HNMe₂ → Sr(NMe₂)₂ + 2 HF.", "r²SCAN+rVV10": 8.02, "HSE06-D3(BJ)": 7.85, "rev-vdW-DF2": 7.5, "RPBE": 6.7, "ωB97M-V": 8.07}], "agreement": {"margin": 0.03, "all methods but RPBE": {"on_each_member's_sign": {"agree": 2, "disagree": 0}, "on_each_pair's_order": {"agree": 1, "disagree": 0}}, "all methods": {"on_each_member's_sign": {"agree": 2, "disagree": 0}, "on_each_pair's_order": {"agree": 1, "disagree": 0}}, "HSE06-D3(BJ) against r²SCAN+rVV10": {"on_each_member's_sign": {"agree": 2, "disagree": 0}, "on_each_pair's_order": {"agree": 1, "disagree": 0}, "mean_difference": -0.14, "mean_absolute_difference_as_percent_of_the_mean_size": 2.0, "mean_absolute_difference_in_changes_between_members_as_percent_of_their_mean_size": 3.5}, "rev-vdW-DF2 against r²SCAN+rVV10": {"on_each_member's_sign": {"agree": 2, "disagree": 0}, "on_each_pair's_order": {"agree": 1, "disagree": 0}, "mean_difference": -0.5, "mean_absolute_difference_as_percent_of_the_mean_size": 7.0, "mean_absolute_difference_in_changes_between_members_as_percent_of_their_mean_size": 2.4}, "ωB97M-V against r²SCAN+rVV10": {"on_each_member's_sign": {"agree": 2, "disagree": 0}, "on_each_pair's_order": {"agree": 1, "disagree": 0}, "mean_difference": 0.035, "mean_absolute_difference_as_percent_of_the_mean_size": 0.5, "mean_absolute_difference_in_changes_between_members_as_percent_of_their_mean_size": 1.8}, "RPBE against r²SCAN+rVV10": {"on_each_member's_sign": {"agree": 2, "disagree": 0}, "on_each_pair's_order": {"agree": 1, "disagree": 0}, "mean_difference": -1.33, "mean_absolute_difference_as_percent_of_the_mean_size": 18.5, "mean_absolute_difference_in_changes_between_members_as_percent_of_their_mean_size": 1.2}}}, {"quantity": "the energy to take up the last ligand from another reagent, in eV", "methods_and_checks": ["A model of a step in thermal atomic layer etching. Materials and reagents are varied systematically, so this pair needn't be a known or workable etch. Each value is the energy of its equation's right side less the left, so a large positive one is a very unfavourable step. What isn't in square brackets is a gas. Each gas is the one written molecule, though some would condense or form dimers, as those of Al and Ga do strongly. Plane-wave PAW DFT, with no zero-point terms. Learned potentials proposed the structures, r²SCAN+rVV10 converged them, and any other method is a single point on those. RPBE has no dispersion term, so can put a state that dispersion binds, as it does a large adsorbed molecule, far too high. This sort missed our check against the temperatures at which chlorosilanes and TiCl₄ begin to etch fluoride powders, which tests only an order. Over 17 cases, the energy of an atom's whole removal from one flat face in r²SCAN+rVV10 put 28 of 38 like pairs (74%) in the measured order, where the mark was 75% and chance gives 50%. Those cases rest on seven slabs, and no other ligand or sort of surface was tested. With two or more ligands on the atom, one search alone can miss a far lower form. "], "members": [{"member": "1", "note": "[surface] + Ga(NMe₂)₃ → [Sr with 1 NMe₂] + GaF(NMe₂)₂.", "r²SCAN+rVV10": 1.49, "HSE06-D3(BJ)": 1.41, "rev-vdW-DF2": 1.52, "RPBE": 1.73, "ωB97M-V": 1.52}, {"member": "2", "note": "[Sr with 1 NMe₂] + Ga(NMe₂)₃ → [Sr with 2 NMe₂] + GaF(NMe₂)₂.", "r²SCAN+rVV10": 1.46, "HSE06-D3(BJ)": 1.39, "rev-vdW-DF2": 1.49, "RPBE": 1.8, "ωB97M-V": 1.48}], "agreement": {"margin": 0.03, "all methods but RPBE": {"on_each_member's_sign": {"agree": 2, "disagree": 0}, "on_each_pair's_order": {"agree": 0, "disagree": 0, "too_close_to_tell": 1}}, "all methods": {"on_each_member's_sign": {"agree": 2, "disagree": 0}, "on_each_pair's_order": {"agree": 0, "disagree": 1}}, "HSE06-D3(BJ) against r²SCAN+rVV10": {"on_each_member's_sign": {"agree": 2, "disagree": 0}, "on_each_pair's_order": {"agree": 0, "disagree": 0, "too_close_to_tell": 1}, "mean_difference": -0.075, "mean_absolute_difference_as_percent_of_the_mean_size": 5.1, "mean_absolute_difference_in_changes_between_members_as_percent_of_their_mean_size": 33.3}, "rev-vdW-DF2 against r²SCAN+rVV10": {"on_each_member's_sign": {"agree": 2, "disagree": 0}, "on_each_pair's_order": {"agree": 0, "disagree": 0, "too_close_to_tell": 1}, "mean_difference": 0.03, "mean_absolute_difference_as_percent_of_the_mean_size": 2.0, "mean_absolute_difference_in_changes_between_members_as_percent_of_their_mean_size": 0.0}, "ωB97M-V against r²SCAN+rVV10": {"on_each_member's_sign": {"agree": 2, "disagree": 0}, "on_each_pair's_order": {"agree": 0, "disagree": 0, "too_close_to_tell": 1}, "mean_difference": 0.025, "mean_absolute_difference_as_percent_of_the_mean_size": 1.7, "mean_absolute_difference_in_changes_between_members_as_percent_of_their_mean_size": 33.3}, "RPBE against r²SCAN+rVV10": {"on_each_member's_sign": {"agree": 2, "disagree": 0}, "on_each_pair's_order": {"agree": 0, "disagree": 0, "too_close_to_tell": 1}, "mean_difference": 0.29, "mean_absolute_difference_as_percent_of_the_mean_size": 19.7, "mean_absolute_difference_in_changes_between_members_as_percent_of_their_mean_size": 333.3}}}, {"quantity": "the energy of the whole removal from this site by that reagent, in eV", "methods_and_checks": ["A model of a step in thermal atomic layer etching. Materials and reagents are varied systematically, so this pair needn't be a known or workable etch. Each value is the energy of its equation's right side less the left, so a large positive one is a very unfavourable step. What isn't in square brackets is a gas. Each gas is the one written molecule, though some would condense or form dimers, as those of Al and Ga do strongly. Plane-wave PAW DFT, with no zero-point terms. Learned potentials proposed the structures, r²SCAN+rVV10 converged them, and any other method is a single point on those. RPBE has no dispersion term, so can put a state that dispersion binds, as it does a large adsorbed molecule, far too high. This sort missed our check against the temperatures at which chlorosilanes and TiCl₄ begin to etch fluoride powders, which tests only an order. Over 17 cases, the energy of an atom's whole removal from one flat face in r²SCAN+rVV10 put 28 of 38 like pairs (74%) in the measured order, where the mark was 75% and chance gives 50%. Those cases rest on seven slabs, and no other ligand or sort of surface was tested. With two or more ligands on the atom, one search alone can miss a far lower form. "], "members": [{"member": "1", "note": "[surface] + Ga(NMe₂)₃ → [vacancy] + SrF(NMe₂) + GaF(NMe₂)₂.", "r²SCAN+rVV10": 7.74, "HSE06-D3(BJ)": 7.6, "rev-vdW-DF2": 7.17, "RPBE": 5.83, "ωB97M-V": 7.88}, {"member": "2", "note": "[surface] + 2 Ga(NMe₂)₃ → [vacancy] + Sr(NMe₂)₂ + 2 GaF(NMe₂)₂.", "r²SCAN+rVV10": 8.71, "HSE06-D3(BJ)": 8.56, "rev-vdW-DF2": 8.14, "RPBE": 6.63, "ωB97M-V": 8.91}], "agreement": {"margin": 0.03, "all methods but RPBE": {"on_each_member's_sign": {"agree": 2, "disagree": 0}, "on_each_pair's_order": {"agree": 1, "disagree": 0}}, "all methods": {"on_each_member's_sign": {"agree": 2, "disagree": 0}, "on_each_pair's_order": {"agree": 1, "disagree": 0}}, "HSE06-D3(BJ) against r²SCAN+rVV10": {"on_each_member's_sign": {"agree": 2, "disagree": 0}, "on_each_pair's_order": {"agree": 1, "disagree": 0}, "mean_difference": -0.145, "mean_absolute_difference_as_percent_of_the_mean_size": 1.8, "mean_absolute_difference_in_changes_between_members_as_percent_of_their_mean_size": 1.0}, "rev-vdW-DF2 against r²SCAN+rVV10": {"on_each_member's_sign": {"agree": 2, "disagree": 0}, "on_each_pair's_order": {"agree": 1, "disagree": 0}, "mean_difference": -0.57, "mean_absolute_difference_as_percent_of_the_mean_size": 6.9, "mean_absolute_difference_in_changes_between_members_as_percent_of_their_mean_size": 0.0}, "ωB97M-V against r²SCAN+rVV10": {"on_each_member's_sign": {"agree": 2, "disagree": 0}, "on_each_pair's_order": {"agree": 1, "disagree": 0}, "mean_difference": 0.17, "mean_absolute_difference_as_percent_of_the_mean_size": 2.1, "mean_absolute_difference_in_changes_between_members_as_percent_of_their_mean_size": 6.2}, "RPBE against r²SCAN+rVV10": {"on_each_member's_sign": {"agree": 2, "disagree": 0}, "on_each_pair's_order": {"agree": 1, "disagree": 0}, "mean_difference": -2.0, "mean_absolute_difference_as_percent_of_the_mean_size": 24.3, "mean_absolute_difference_in_changes_between_members_as_percent_of_their_mean_size": 17.5}}}]}